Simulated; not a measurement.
{"formula": "Ba2HoUO6", "space_group": "I4/m", "property": "magnetic ground state among collinear orders", "method": {"name": "r²SCAN+U (U = 1 eV on uranium)", "program": "our DFT code", "known_error": "On oxides and halides of Ce and uranium we have tested it on only two measured magnets, which are too few to give its error."}, "notes": ["The moments are spins alone, and a site's is that within a sphere whose radius is about 0.4 of its atom's shortest bond.", "Ho is calculated as trivalent, with its 4f electrons held in the core, so their moment and levels are left out. Its PAW file is pslibrary's, regenerated with an added f projector that was set by agreement with VASP.", "The moments on uranium are the spins alone, without the orbital moment, which opposes the spin and is usually as large or larger. The real moments on uranium, and their order, may be quite different, or they may vanish.", "The ground state's band edges weren't searched for again with spin–orbit coupling, so its gap with that may be too wide. VASP's runs for spin–orbit coupling didn't start from the ground state's filling of the orbitals, and with a U they may have ended in others.", "In our tests on UO₂, CeO₂ and CeF₃, the gap in r²SCAN+U was about 1 to 3 eV too narrow (against the measured gaps in Chen and Kaltsoyannis, J. Phys. Chem. C 126, 11426, 2022; Lukens et al., Chemical Science, 2023; and Itoh et al., Journal of Luminescence, 2009).", "With spin–orbit coupling a gap in r²SCAN+U is usually too narrow, so it needn't be nearer the real one than the gap without.", "The ground state's values with spin–orbit coupling are our DFT code's without it, plus the changes that VASP finds in r²SCAN+U, since our DFT code can't add it with our PAW files that hold 4f electrons in the core."], "caution": "Some of these results are doubtful; see the notes after them.", "values": {"magnetic_order_without_4f_moments": "antiferromagnetic", "kind_of_order_is_decided_in_this_method": false, "net_moment_without_4f_moments_μB_per_formula_unit": 0.0, "site_moments_without_4f_moments_μB": {"U": [0.9, -0.9]}, "with_spin_orbit": {"sizes_of_spin_moments_without_4f_moments_μB": {"U": 0.89}}, "without_it_on_the_same_k_points": {"sizes_of_spin_moments_without_4f_moments_μB": {"U": 0.92}}, "list_of_orders": [{"order": "the ground state's order (spins opposed in half of the U–U pairs at 6.10 Å and half at 6.16 Å)", "energy_meV_per_magnetic_atom": -0.5}, {"order": "spins opposed in none of the U–U pairs at 6.10 Å and all at 6.16 Å", "energy_meV_per_magnetic_atom": -0.4}, {"order": "parallel spins", "energy_meV_per_magnetic_atom": 0}, {"order": "spins opposed in all of the U–U pairs at 6.10 Å and half at 6.16 Å", "energy_meV_per_magnetic_atom": 0.0}]}, "structure": {"cell": {"a": 6.105, "c": 8.788}, "sites": [["Ba", "4d", 0, 0.5, 0.25], ["Ho", "2a", 0, 0, 0], ["U", "2b", 0, 0, 0.5], ["O", "4e", 0, 0, 0.2547], ["O", "8h", 0.2051, 0.3052, 0]], "relaxed_in": "r²SCAN+U (U = 1 eV on uranium)", "starting_structure": "a calculated one from the Alexandria database"}, "ground_state": {"method": "r²SCAN+U", "program": "our DFT code", "energy_above_hull_meV_per_atom": 0}, "notes_on_the_results": {"notes": ["The values with spin–orbit coupling rest on a further run, with no atom moved and the spins started along c. All the others leave it out. That run, and the one without it on the same k-points, are VASP's in r²SCAN+U, since our DFT code can't add it with our PAW files that hold 4f electrons in the core. VASP's hold them there too. A small change in an actinide's spin doesn't show that the coupling matters little.", "By their coarse meshes of k-points, the list's energies can be several meV off.", "The magnetic order is undecided, since the lowest states are too close to rank with confidence. One of them has a net moment of 1.0 μB per formula unit, and the values are for another. Spins are opposed in half of the U–U pairs at 6.10 Å and in half at 6.16 Å. The spins form alternating (101) layers, 5.0 Å apart. With its spins parallel, the net moment is 1.00 μB per formula unit, which counts the spin outside the spheres too.", "This is the lowest state found from five collinear starts. The list's distances and energies, per U, are from rougher runs with fewer k-points, on the structure relaxed from parallel spins. With the full k-points, and relaxed only where that promised a gain, this state lies 0.5 meV per U below parallel spins. Relaxing this order promised next to no gain, so its structure is the one to which the parallel start relaxed. The gap depends on the order: in r²SCAN+U and on the same k-points, another state, with a net moment of 1.0 μB per formula unit, has a gap that is 0.07 eV narrower. The list leaves out the state without moments, which lies at +861.", "The electrons with a U may settle in several states, and this is the lowest that a search found in this cell."]}}